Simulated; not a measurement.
{"formula": "ScFe6Ge6", "space_group": "Cmcm", "property": "Mössbauer parameters", "of": {"nucleus": "57Fe"}, "method": {"name": "r²SCAN", "program": "dft", "known_error": ""}, "notes": ["The parameters are for atoms at rest. Velocities are for the γ ray of 14.41 keV. The splitting has the sign of eQVzz, for the excited level's tabulated quadrupole moment Q of +160 mb (Stone, IAEA, INDC(NDS)-0833, 2021). A site's number counts its element's sites in the structure's order.", "The isomer shift is against α-iron, at room temperature, from the density at the nucleus by a straight line that is fitted to the measured shifts of 37 sites. A negative field opposes the moment. The field's orbital and dipolar parts are left out. It isn't given as a value for a metal that is under two thirds Fe or has a platinum metal, since in our tests it was 8 to 20 T too small in FeNi, FePt and FeRh, so a small one can even have the wrong sign.", "The gradients are those of the magnetic state, whose order, uneven filling of the orbitals or slight distortion can give a site a gradient or an asymmetry that the structure's symmetry forbids.", "Where the asymmetry is near 1, the signs and Vzz's axis say little.", "The remaining notes are on the crystal's structure and ground state.", "r²SCAN can give a metal moments that are too large, or that the real one lacks, and can choose the wrong order."], "structure": {"cell": {"a": 8.102, "b": 17.526, "c": 5.068}, "sites": [["Sc", "4c", 0, 0.1261, 0.25], ["Fe", "8d", 0.25, 0.25, 0], ["Fe", "8e", 0.2487, 0, 0], ["Fe", "8g", 0.2495, 0.375, 0.25], ["Ge", "4c", 0, 0.2921, 0.25], ["Ge", "4c", 0, 0.4597, 0.25], ["Ge", "4c", 0, 0.793, 0.25], ["Ge", "4c", 0, 0.9578, 0.25], ["Ge", "8g", 0.158, 0.6249, 0.25]], "relaxed_in": "r²SCAN", "starting_structure": "a guess, made by putting other elements into another crystal's structure, and relaxing or resizing it with learned potentials"}, "values": {"sites": {"Fe1": {"isomer_shift_mm_per_s": 0.35, "quadrupole_splitting_mm_per_s": -0.6, "Vzz_1e21_V_per_m2": -3.14, "asymmetry": 0.96, "Vzz_axis": "at 54° to its shortest bond (to Ge)", "contact_hyperfine_field_T": null, "spin_moment_in_atomic_sphere_μB": 2.51}, "Fe2": {"isomer_shift_mm_per_s": 0.35, "quadrupole_splitting_mm_per_s": -0.61, "Vzz_1e21_V_per_m2": -3.31, "asymmetry": 0.83, "Vzz_axis": "at 54° to its shortest bond (to Ge)", "contact_hyperfine_field_T": null, "spin_moment_in_atomic_sphere_μB": 2.51}, "Fe3": {"isomer_shift_mm_per_s": 0.34, "quadrupole_splitting_mm_per_s": -0.65, "Vzz_1e21_V_per_m2": -3.62, "asymmetry": 0.7, "Vzz_axis": "along b", "contact_hyperfine_field_T": null, "spin_moment_in_atomic_sphere_μB": 2.51}}, "mean_isomer_shift_mm_per_s": 0.35}, "ground_state": {"method": "r²SCAN", "program": "dft", "energy_above_hull_meV_per_atom": 0, "magnetic_order": "antiferromagnetic"}, "notes_on_the_results": {"notes": ["At Fe1 the calculation gives a contact hyperfine field of −16.6 T.", "At Fe2 the calculation gives a contact hyperfine field of −16.8 T.", "At Fe3 the calculation gives a contact hyperfine field of −16.7 T.", "By Löwdin's projections, Fe1's d orbitals hold 6.83 electrons, and dxy + dx²−y² − (dxz + dyz)/2 − dz² is +0.01, with z along the axis of Vzz; Fe2's d orbitals hold 6.83 electrons, and dxy + dx²−y² − (dxz + dyz)/2 − dz² is 0.00, with z along the axis of Vzz; Fe3's d orbitals hold 6.83 electrons, and dxy + dx²−y² − (dxz + dyz)/2 − dz² is −0.01, with z along the axis of Vzz. These counts move charge from anions to cations, so they compare only between sites with like neighbours, and to about 0.03 electron. A positive imbalance makes Vzz more positive, but uneven p orbitals, which aren't counted, often outweigh it."]}, "run_times": {"this_property": ["r²SCAN single point with electric field gradients, 2 runs (52 atoms, spin-polarised): 5.7 min (80 k-points) and 25 min (160 k-points) on 16 vCPUs (Intel Xeon).", "r²SCAN single point (52 atoms, 120 k-points, spin-polarised): 15 min on 16 vCPUs (Intel Xeon).", "Together these used 12 vCPU-hours."]}}